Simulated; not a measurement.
{"formula": "LiBr", "space_group": "Fm-3m", "property": "an insulator's onset of absorption, refractive index and limiting solar efficiency", "method": {"name": "an absorption spectrum, starting from the crystal as relaxed in r²SCAN", "program": "dft", "settings": {"gap": "G0W0", "wavelength": 589, "thickness": 500}, "run_in": "r²SCAN", "by_quantity": ["optical gap: r²SCAN with independent particles and G₀W₀'s gap, where absorption reaches 1 per μm", "band gap: G₀W₀ from r²SCAN", "birefringence: r²SCAN with independent particles and G₀W₀'s gap, at 589 nm; in size", "birefringence: r²SCAN with independent particles and G₀W₀'s gap, at long wavelengths; in size", "electronic permittivity: r²SCAN with independent particles and G₀W₀'s gap", "refractive index: r²SCAN with independent particles and G₀W₀'s gap, at 589 nm", "refractive index: r²SCAN with independent particles and G₀W₀'s gap, at long wavelengths"], "in_general": "Direct transitions are summed as independent particles, usually on r²SCAN's bands, and all are moved by one shift, to the chosen method's least direct gap. Excitons, local fields, phonons and spin–orbit coupling are left out. Abbe numbers are typically a quarter too high, and absorption near the edge is often only half the measured. The DFT code gives the shifted dielectric function and the gap's transitions, from few k-points, since it interpolates by k·p theory. Our own scripts work out the absorption, indices, Kane energy and a film's limiting efficiency under NREL's ASTM G173 spectrum.", "caveats": ["A shift to G₀W₀'s gap, with no excitons to draw the absorption back down, tends to make the index and its dispersion too low, most where the gap is wide."]}, "notes": ["A shift to G₀W₀'s gap, with no excitons to draw the absorption back down, tends to make the index and its dispersion too low, most where the gap is wide. Our tests of the index and the Abbe number were with HSE06's gap."], "values": {"photon_energy_at_which_absorption_reaches_1_per_μm_in_eV": 7.77, "height_of_the_onset_of_absorption_above_the_band_gap_in_eV": 0.0, "Kane_energy_of_the_transition_across_the_least_direct_gap_in_eV": 12.73, "spread_of_the_onset_of_absorption_between_polarisations_in_eV": 0, "absorption_coefficient_at_589_nm_in_per_μm": 0, "limiting_solar_efficiency_of_a_film_500_nm_thick_in_%": 0, "refractive_index_at_589_nm": 1.75, "refractive_index_at_589_nm_if_that_lies_below_the_direct_gap": 1.75, "long-wave_refractive_index_by_independent_particles": 1.73, "electronic_permittivity_by_independent_particles": 3.0, "birefringence_at_589_nm": 0, "birefringence_at_589_nm_if_that_lies_below_the_direct_gap": 0, "long-wave_birefringence_by_independent_particles": 0, "Abbe_number": 52.7, "band_gap_by_G₀W₀_to_which_the_spectrum_is_moved_in_eV": 7.77}, "structure": {"cell": {"a": 5.481}, "sites": [["Li", "4a", 0, 0, 0], ["Br", "4b", 0.5, 0.5, 0.5]], "relaxed_in": "r²SCAN", "starting_structure": "a measured one from the Crystallography Open Database"}, "notes_on_the_results": {"notes": ["Optical spectrum by independent particles, in the DFT code with r²SCAN, without excitons, local fields, phonons or spin–orbit coupling. Every transition is moved up by 1.89 eV, which makes the least direct gap the same as in G₀W₀ from r²SCAN, 7.77 eV. That is also its band gap.", "The transition across r²SCAN's least direct gap, at Γ, is allowed: its Kane energy 2|p|²/m is 12.73 eV, as a mean over polarisations. That is summed over the 3 transitions within about 0.03 eV of the lowest.", "Averaged over polarisations, absorption reaches 1 per μm (10⁴ cm⁻¹) at 7.77 eV, which is at the band gap of 7.77 eV, and 10 per μm at 8.25 eV. At 589 nm (2.10 eV) there is none.", "Up to 15 eV, the mean ε₂ has peaks of 9.8 at 10.3 eV and 8.1 at 11.3 eV.", "With the ions held, the mean permittivity is 3.00 in the static limit, for a long-wave index of 1.73. At 589 nm the refractive index is 1.75. The index rises by 0.0143 from 656 to 486 nm, for an Abbe number of 52.7.", "So wide a gap takes little sunlight: a film 500 nm thick would have a limiting efficiency of 0.0%."]}, "run_times": {"this_calculation": ["G₀W₀@r²SCAN quasiparticle energies with their ground state, 6 runs (2 atoms): from 3 s (2×2×2 k-mesh, 98 bands, 100 eV screening cutoff) to 74 s (2×2×2 k-mesh, 1,383 bands, 600 eV screening cutoff) on 4 vCPUs (Intel Xeon), summing to 2.2 min.", "r²SCAN single point with band energies (2 atoms, 6×6×6 k-mesh, bands at 9 k-points): 1 s on 4 vCPUs (Intel Xeon).", "r²SCAN single point with independent-particle optics, 2 runs (2 atoms, 7×7×7 k-mesh): 1 s (1 k-point for the optics, 6 empty bands) and 2 s (10 empty bands) on 4 vCPUs (Intel Xeon).", "Together these used 9.3 vCPU-minutes."]}}